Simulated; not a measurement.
{"formula": "Ti3ZnC", "space_group": "Pm-3m", "property": "plasma frequency and Fermi velocity", "method": {"name": "r²SCAN", "program": "The DFT code and BoltzTraP2 26.3.1", "known_error": "In our tests on 28 metals, its plasma frequencies missed the measured ones by 13% in the median and were mostly too high, most of all in the magnets Fe and FeSn, at 1.7 and 2.6 times the measured."}, "notes": ["BoltzTraP2 interpolated the bands from 110 irreducible k-points. The sums over the Fermi surface are at 300 K, without spin–orbit coupling. The plasma frequency is Drude's, unscreened. All electrons are taken to have one mean free path λ, which isn't calculated. Correlations that make electrons heavier are left out."], "structure": {"cell": {"a": 4.149}, "sites": [["Ti", "3c", 0, 0.5, 0.5], ["Zn", "1a", 0, 0, 0], ["C", "1b", 0.5, 0.5, 0.5]], "relaxed_in": "r²SCAN", "starting_structure": "a calculated one from the Alexandria database"}, "values": {"plasma_frequency_eV": 3.46, "rms_fermi_velocity_1e5_m_per_s": 3.34, "resistivity_times_mean_free_path_1e-16_ohm_m2": 13.9}, "ground_state": {"method": "r²SCAN", "program": "dft", "energy_above_hull_meV_per_atom": 7, "magnetic_order": "none"}, "notes_on_the_results": {"notes": ["On their own k-mesh, these sums have 0.59 states per eV and atom at the Fermi level.", "The remaining notes are on the crystal's structure and ground state.", "The crystal lies 7 meV per atom above another structure of this formula, one built by analogy with a form of Ti₃NiC, in space group Cmcm."]}, "run_times": {"this_property": ["r²SCAN single point with band energies, 3 runs (5 atoms, 686 k-points): from 8 s (bands at 56 k-points) to 12 s (bands at 320 k-points) on 4 vCPUs (AMD EPYC), summing to 30 s.", "BoltzTraP2, band interpolation and Boltzmann transport, 2 runs (5 atoms, 2 bands): 3 s (56 irreducible k-points) and 3 s (110 irreducible k-points) on 4 vCPUs (Intel Xeon).", "Together these used 2.4 vCPU-minutes."]}}